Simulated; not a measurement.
{"formula": "CuZrF6", "space_group": "I4/mmm", "property": "refractive index and optical absorption", "method": {"name": "r²SCAN by independent particles, moved to HSE06's gap, without excitons, local fields, phonons or spin–orbit coupling", "program": "dft", "known_error": "We have no test on magnets, and in our tests on 54 other crystals with direct gaps over 1.2 eV, it missed the refractive index measured below the gap by 3% on average."}, "notes": ["The onsets share the error of HSE06's gap. In our tests on 44 magnetic insulators of 3d metals, HSE06 missed the measured gap, mostly an edge of absorption, by 0.7 eV on average, and was usually too wide.", "Coordinates of k are in the reciprocal axes of the conventional cell.", "The remaining notes are on the crystal's structure and ground state.", "r²SCAN can choose the wrong magnetic order, or give one to a crystal that really has none."], "caution": "Some of these results are doubtful; see the notes after them.", "structure": {"cell": {"a": 5.584, "c": 8.371}, "sites": [["Cu", "2a", 0, 0, 0], ["Zr", "2b", 0, 0, 0.5], ["F", "4e", 0, 0, 0.2632], ["F", "8h", 0.2433, 0.2433, 0]], "relaxed_in": "r²SCAN", "starting_structure": "a calculated one from the Materials Project"}, "values": {"refractive_index_at_long_wavelengths": 1.41, "electronic_permittivity": 2.0, "refractive_index_at_589_nm": 1.42, "refractive_index_at_589_nm_by_polarisation": {"across c": 1.43, "along c": 1.41}, "birefringence_at_long_wavelengths": 0.009, "birefringence_at_589_nm": 0.012, "abbe_number": 73, "onset_of_direct_absorption_at_1_per_μm_eV": 4.62, "onset_above_band_gap_eV": 0.2, "onset_of_direct_absorption_at_10_per_μm_eV": 9.5, "direct_absorption_at_589_nm_per_μm": 0, "efficiency_of_an_ideal_solar_cell_0.5_μm_thick_by_direct_absorption_percent": 0.0}, "ground_state": {"method": "r²SCAN", "program": "dft", "energy_above_hull_meV_per_atom": 51, "magnetic_order": "ferromagnetic", "kind_of_order_is_decided_in_this_method": false}, "notes_on_the_results": {"notes": ["Every transition is moved up by 3.59 eV, which makes the least direct gap 4.54 eV, as in HSE06. The band gap in HSE06 is 4.42 eV, and without phonons nothing is absorbed between the two.", "The transition across r²SCAN's least direct gap, at a point near k = (0, 0, 0.55), is forbidden or nearly so: its Kane energy 2|p|²/m is under 0.01 eV. No transition at that point up to 3.0 eV higher has a mean Kane energy of 1 eV.", "Some polarisation reaches 1 per μm at 4.60 eV, and at 4.74 eV all of them do, a spread of 0.14 eV. By axis, it is first reached at 4.60 eV across c and 4.74 eV along c.", "Up to 12 eV, the mean ε₂, smoothed by 0.1 eV, has peaks of 0.35 at 4.9 eV, 1.9 at 9.8 eV, 1.4 at 10.4 eV and 4.5 at 11.8 eV.", "The shift exceeds the gap that it corrects, so the strength of the absorption near the edge is uncertain. Where that absorption is strong, the index is uncertain too, even at long wavelengths. In a magnet one shift for all transitions is crude, and those within an ion's own shell, which colour many such crystals, are missing.", "The remaining notes are on the crystal's structure and ground state.", "The crystal's relaxation began in space group Fm-3m with 8 atoms in the primitive cell, and didn't keep that symmetry.", "Another structure of this formula, one from the Materials Project in space group P-1, lies 6 meV per atom below the crystal.", "The magnetic order is undecided, since the lowest states are too close to rank with confidence.", "Without a U, the gap in r²SCAN of a compound with moments on an open d shell can be several times too narrow."]}, "run_times": {"this_property": ["HSE06 single point with band energies (8 atoms, 75 k-points, bands at 6 k-points, spin-polarised): 18 s on 16 vCPUs (AMD EPYC).", "r²SCAN single point with independent-particle optics (8 atoms, 7×7×7 k-mesh, 70 bands, k·p interpolation between the k-points, spin-polarised): 55 s on 4 vCPUs (AMD EPYC).", "r²SCAN single point with independent-particle optics (8 atoms, 7×7×7 k-mesh, 1 k-point for the optics, 17 empty bands, spin-polarised): 29 s on 4 vCPUs (AMD EPYC).", "Together these used 10 vCPU-minutes."]}}